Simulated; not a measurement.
{"material": "amorphous SiO₂/largely crystalline HfO₂ with an oxide layer of 50% Tb and 50% Zr", "family": "dipole layers between amorphous silica and largely crystalline hafnia", "design": {"dopant": "Zr", "codopant": "Tb", "share": 50}, "added_cations_1e14_per_cm2": {"Tb": 3.63, "Zr": 3.63}, "method": "Learned potentials made this structure. NEP89 quenched the two films, and PET-MAD relaxed them, and then, with every mass set to 25 u, melted the middle of the stack at 5000 K, held it at 3200 K for 4.5 ps, cooled it to 1400 K in 9 ps and then to 100 K, and relaxed it. r²SCAN in our DFT code at 500 eV (PAW, Γ point, dipole correction) then relaxed it for up to 12 steps, towards 0.12 eV/Å. Atoms tagged 0 stayed where the potentials put them, and those tagged 2 moved as one body. The undoped stacks' and crystalline oxides' values were calculated beforehand in our DFT code, with the same PAW files. A threshold shift is the vacuum step of a blank, which is the same stack with a layer of HfO₂, less this stack's. The learned potential is poor for open 4f shells, so it melted Y in place of Tb, and only the DFT relaxation tells the two apart. There Tb is trivalent, with its 4f electrons held in the core, so their levels are left out of the gap.", "check_against_measurements": "This method missed its check: for six elements, differences between mean shifts were 0.32 V off, where 0.25 was allowed and predicting no change gives 0.44. That supports a large change's direction, and not its size. The other quantities are unchecked. No measured shift was compared for Tb. No measured shift was compared for Zr.", "limits": "There is no silicon channel, gate metal or fixed charge, and the layer was put at the interface by hand. The potentials have no explicit long-range electrostatics. PET-MAD's energies favour large dipoles more than r²SCAN's do, so it probably exaggerates differences between layers. The slab's free faces can set its gap. The melt's height is fixed by an assumed volume for each oxide, which the added thickness mostly repeats.", "note": "This is one small glass. Its step scatters from glass to glass by 0.6 to 1.2 V, depending on the layer, so only the mean of many is a prediction. A state's shares are as our DFT code divides it among the atoms, and another division would give other shares.", "caution": "Some of these results are doubtful; see the notes after them.", "zero_of_the_shifts": "The blank only adds HfO₂ to HfO₂, which should shift nothing, yet its vacuum step lies 0.26 ± 0.05 V from that of the stack with no layer, for an unknown cause. So the zero of these shifts is unsure by about that much, and those from the blank were mostly more negative than the measured ones.", "threshold_shift_of_all_cells_V": {"mean": -0.348, "standard_error": 0.06, "cells": 125, "mean_from_the_stack_with_no_layer": -0.085}, "r2SCAN": {"vacuum_step_hafnia_less_silica_eV": -1.837, "slab_gap_eV": 4.288, "highest_filled_state_shares": {"Si": 0.03, "O": 0.95, "Hf": 0.0, "Zr": 0.0, "Tb": 0.01}, "lowest_empty_state_shares": {"Si": 0.0, "O": 0.39, "Hf": 0.61, "Zr": 0.0, "Tb": 0.0}, "threshold_shift_V": 0.328, "largest_force_left_eV_per_angstrom": 0.056, "dopants": {"Tb": {"effective_coordination_number": 5.4, "oxygen_bond_angstrom": 2.29, "share_of_its_oxygens_on_Si": 0.33, "share_of_its_oxygens_on_Hf": 0.67}, "Zr": {"effective_coordination_number": 5.09, "oxygen_bond_angstrom": 2.067, "share_of_its_oxygens_on_Si": 0.3, "share_of_its_oxygens_on_Hf": 0.7}}, "Si_O_Si_bridges": 43, "oxygens_on_one_Si": 10, "O_O_bonds": 0}, "structure_from_the_learned_potentials": {"cell_angstrom": [10.5, 10.5, 29.0], "elements": "Si O O O O O O Si O Si O O Si O Si Si O O O O O O O Si O Si Si Si O Si O O Si O Si O O O Si Si O O O O O O Si Si O O O O O O Si Si O O O O O Si Si O O O O Si O Si O Si O Hf Hf O Hf Hf Hf O O Hf Hf O O Hf Hf O Hf O O O O O O O Hf O Hf Hf O O O Hf O O O O O O Hf O O Hf O O O Hf O O O Hf O O O Hf O Hf O O O O O O O Hf Hf O Hf Hf O O O O O O Zr O Zr Tb O O O O O O Tb O Tb Zr O O Tb O O Zr", "tags": "0001010101010001011001101010100111000001011010011110001100101100101111101222212122212212112121222111122122112211111112222221122111212121122121111111111111111111111111", "positions_angstrom": [[4.192, 7.309, 6.152], [10.113, 2.678, 6.828], [5.676, 0.878, 5.03], [3.744, 2.088, 10.84], [7.445, 2.252, 6.535], [4.742, 9.353, 12.674], [2.158, 2.069, 6.306], [4.206, 8.788, 11.293], [2.629, 6.923, 5.924], [0.934, 4.097, 14.446], [1.363, 6.406, 8.252], [2.408, 5.235, 10.344], [7.486, 5.762, 8.486], [6.693, 7.176, 8.373], [5.198, 10.013, 5.849], [8.581, 0.278, 9.696], [8.448, 8.192, 6.285], [7.53, 5.334, 10.05], [9.968, 0.858, 12.92], [10.499, 6.681, 5.884], [5.989, 3.708, 5.162], [3.218, 9.88, 10.601], [3.561, 7.272, 11.587], [3.377, 1.341, 7.102], [9.048, 0.76, 15.481], [1.363, 6.176, 6.624], [8.696, 0.735, 13.932], [5.959, 2.256, 5.912], [7.611, 0.822, 10.913], [1.162, 3.162, 6.988], [6.44, 9.789, 6.87], [8.837, 3.138, 11.452], [1.341, 4.906, 9.226], [9.876, 10.226, 10.483], [8.837, 1.728, 7.132], [5.156, 6.067, 5.792], [8.263, 9.516, 8.688], [6.666, 4.734, 7.532], [5.213, 7.354, 8.99], [9.967, 4.304, 11.62], [4.788, 8.552, 5.246], [4.169, 2.521, 13.482], [4.806, 5.962, 9.713], [4.737, 2.256, 7.012], [7.683, 1.976, 13.455], [1.644, 3.34, 8.543], [6.424, 5.077, 5.938], [7.568, 2.19, 11.795], [4.663, 0.562, 15.562], [2.387, 4.757, 14.717], [0.49, 4.016, 12.87], [8.926, 6.031, 7.802], [8.643, 1.626, 8.74], [3.774, 10.405, 6.518], [4.512, 2.973, 11.947], [7.67, 5.86, 11.602], [4.245, 7.67, 7.749], [7.83, 5.786, 5.437], [5.264, 8.529, 10.08], [1.404, 4.589, 6.301], [9.25, 5.691, 12.0], [0.314, 0.042, 11.766], [8.938, 6.659, 6.292], [8.978, 0.225, 6.52], [1.075, 2.57, 15.056], [2.813, 1.052, 8.599], [0.039, 4.547, 10.118], [2.806, 0.898, 10.236], [1.422, 1.062, 11.111], [3.772, 5.792, 10.949], [6.098, 2.813, 11.647], [8.029, 9.513, 7.078], [7.959, 8.008, 16.454], [9.586, 1.588, 23.544], [4.338, 9.421, 22.443], [0.84, 7.982, 23.967], [6.087, 1.586, 23.544], [7.638, 3.333, 18.245], [9.586, 6.837, 23.543], [4.137, 6.892, 20.092], [2.588, 8.304, 22.15], [7.836, 9.424, 22.446], [2.588, 6.834, 23.54], [4.32, 4.428, 20.258], [0.834, 5.541, 23.909], [0.837, 4.17, 22.441], [9.804, 5.407, 19.766], [7.832, 5.544, 23.916], [2.511, 0.425, 19.812], [0.82, 9.612, 20.331], [7.838, 2.736, 23.97], [7.814, 10.046, 20.267], [6.088, 3.056, 22.154], [0.942, 1.532, 19.204], [7.839, 7.985, 23.97], [4.337, 7.982, 23.969], [7.836, 4.174, 22.444], [0.908, 4.285, 20.288], [6.329, 6.73, 16.684], [6.031, 0.466, 19.893], [7.732, 5.481, 15.73], [2.588, 3.054, 22.149], [4.335, 2.733, 23.968], [1.06, 8.559, 14.437], [7.832, 0.294, 23.918], [9.575, 0.335, 21.959], [4.233, 4.582, 11.918], [0.613, 7.962, 16.426], [0.84, 2.732, 23.968], [2.583, 0.33, 21.958], [2.559, 5.541, 19.715], [5.951, 10.351, 17.933], [2.611, 7.026, 18.125], [4.949, 1.591, 17.262], [2.53, 9.539, 18.374], [0.899, 6.809, 20.02], [4.92, 5.302, 15.816], [0.838, 9.42, 22.442], [9.586, 8.308, 22.155], [6.083, 0.333, 21.958], [0.834, 0.291, 23.911], [4.337, 4.171, 22.441], [2.584, 5.58, 21.957], [3.091, 2.23, 16.71], [8.688, 1.48, 18.383], [6.088, 6.834, 23.543], [6.081, 5.583, 21.957], [4.217, 8.283, 18.664], [4.07, 1.418, 19.122], [9.683, 6.736, 18.235], [4.338, 0.291, 23.914], [7.837, 4.663, 20.215], [6.088, 8.307, 22.155], [4.404, 9.654, 20.304], [9.575, 5.584, 21.958], [5.869, 5.702, 19.86], [9.694, 0.402, 19.76], [9.587, 3.058, 22.155], [2.588, 1.585, 23.541], [0.815, 8.196, 18.518], [4.337, 5.54, 23.913], [9.798, 9.571, 18.294], [6.403, 5.007, 18.055], [6.15, 7.431, 18.693], [4.508, 7.775, 16.693], [7.862, 9.866, 13.66], [7.742, 7.933, 13.664], [10.475, 4.866, 15.518], [9.497, 6.555, 16.184], [0.962, 3.026, 17.465], [0.833, 9.221, 12.533], [6.906, 5.132, 12.83], [9.569, 4.056, 18.222], [9.681, 7.55, 14.323], [6.389, 2.312, 19.362], [7.403, 7.447, 11.778], [4.37, 8.986, 14.724], [2.306, 4.66, 17.8], [6.419, 4.102, 14.627], [2.924, 1.574, 14.835], [2.664, 7.462, 14.68], [6.104, 7.605, 14.69], [8.116, 10.145, 17.045], [6.519, 2.689, 16.595], [2.218, 10.203, 14.756], [3.09, 5.969, 16.167]]}, "structure_after_r2SCAN": {"cell_angstrom": [10.5, 10.5, 29.0], "elements": "Si O O O O O O Si O Si O O Si O Si Si O O O O O O O Si O Si Si Si O Si O O Si O Si O O O Si Si O O O O O O Si Si O O O O O O Si Si O O O O O Si Si O O O O Si O Si O Si O Hf Hf O Hf Hf Hf O O Hf Hf O O Hf Hf O Hf O O O O O O O Hf O Hf Hf O O O Hf O O O O O O Hf O O Hf O O O Hf O O O Hf O O O Hf O Hf O O O O O O O Hf Hf O Hf Hf O O O O O O Zr O Zr Tb O O O O O O Tb O Tb Zr O O Tb O O Zr", "tags": "0001010101010001011001101010100111000001011010011110001100101100101111101222212122212212112121222111122122112211111112222221122111212121122121111111111111111111111111", "positions_angstrom": [[4.192, 7.309, 6.152], [10.113, 2.678, 6.828], [5.676, 0.878, 5.03], [3.874, 1.992, 10.779], [7.445, 2.252, 6.535], [4.787, 9.469, 12.534], [2.158, 2.069, 6.306], [4.214, 8.791, 11.225], [2.629, 6.923, 5.924], [1.082, 4.017, 14.1], [1.363, 6.406, 8.252], [2.354, 5.26, 10.36], [7.486, 5.762, 8.486], [6.693, 7.176, 8.373], [5.198, 10.013, 5.849], [8.618, 0.268, 9.66], [8.448, 8.192, 6.285], [7.554, 5.379, 10.046], [10.018, 0.832, 12.836], [10.499, 6.681, 5.884], [5.989, 3.708, 5.162], [3.177, 9.809, 10.502], [3.601, 7.273, 11.566], [3.377, 1.341, 7.102], [9.325, 1.27, 15.464], [1.363, 6.176, 6.624], [8.88, 0.966, 13.968], [5.959, 2.256, 5.912], [7.651, 0.72, 10.91], [1.162, 3.162, 6.988], [6.44, 9.789, 6.87], [8.919, 3.041, 11.254], [1.342, 4.93, 9.184], [9.99, 10.31, 10.355], [8.837, 1.728, 7.132], [5.156, 6.067, 5.792], [8.263, 9.516, 8.688], [6.666, 4.734, 7.532], [5.213, 7.354, 8.99], [9.98, 4.26, 11.435], [4.788, 8.552, 5.246], [4.422, 2.533, 13.37], [4.772, 5.957, 9.668], [4.737, 2.256, 7.012], [7.771, 2.033, 13.333], [1.644, 3.34, 8.543], [6.424, 5.077, 5.938], [7.644, 2.155, 11.669], [4.757, 0.499, 15.311], [2.496, 4.733, 14.358], [0.62, 3.923, 12.546], [8.926, 6.031, 7.802], [8.643, 1.626, 8.74], [3.774, 10.405, 6.518], [4.632, 2.959, 11.807], [7.736, 5.943, 11.573], [4.245, 7.67, 7.749], [7.83, 5.786, 5.437], [5.31, 8.531, 10.063], [1.404, 4.589, 6.301], [9.267, 5.574, 11.998], [0.379, 0.055, 11.676], [8.938, 6.659, 6.292], [8.978, 0.225, 6.52], [1.262, 2.487, 14.666], [2.813, 1.052, 8.599], [-0.042, 4.628, 9.94], [2.853, 0.862, 10.209], [1.529, 1.092, 11.149], [3.756, 5.785, 10.913], [6.214, 2.844, 11.474], [8.029, 9.513, 7.078], [8.053, 7.922, 16.066], [9.667, 1.536, 23.169], [4.419, 9.369, 22.068], [0.92, 7.93, 23.593], [6.168, 1.534, 23.17], [7.703, 3.279, 17.844], [9.667, 6.785, 23.168], [4.209, 6.812, 19.76], [2.669, 8.253, 21.776], [7.916, 9.372, 22.071], [2.668, 6.782, 23.165], [4.384, 4.353, 19.89], [0.914, 5.49, 23.535], [0.918, 4.119, 22.067], [9.87, 5.324, 19.407], [7.913, 5.492, 23.542], [2.553, 0.355, 19.435], [0.885, 9.524, 19.959], [7.919, 2.684, 23.595], [7.895, 9.926, 19.926], [6.168, 3.005, 21.78], [0.996, 1.436, 18.796], [7.919, 7.934, 23.596], [4.417, 7.931, 23.594], [7.916, 4.122, 22.07], [0.973, 4.208, 19.928], [6.409, 6.638, 16.376], [6.136, 0.387, 19.519], [7.816, 5.351, 15.498], [2.668, 3.002, 21.774], [4.416, 2.681, 23.594], [1.147, 8.458, 14.206], [7.913, 0.243, 23.544], [9.656, 0.283, 21.584], [4.256, 4.532, 11.8], [0.722, 7.798, 16.141], [0.92, 2.681, 23.593], [2.663, 0.278, 21.583], [2.617, 5.451, 19.348], [6.05, 10.268, 17.576], [2.674, 6.947, 17.82], [5.039, 1.576, 16.998], [2.606, 9.455, 18.017], [0.96, 6.724, 19.674], [4.973, 5.232, 15.537], [0.918, 9.369, 22.067], [9.666, 8.257, 21.78], [6.163, 0.282, 21.584], [0.914, 0.24, 23.537], [4.418, 4.12, 22.067], [2.664, 5.528, 21.582], [3.189, 2.184, 16.398], [8.69, 1.427, 18.148], [6.168, 6.782, 23.169], [6.162, 5.531, 21.582], [4.292, 8.201, 18.354], [4.127, 1.314, 18.805], [9.696, 6.701, 17.933], [4.418, 0.24, 23.539], [7.91, 4.559, 19.852], [6.169, 8.255, 21.78], [4.51, 9.584, 19.94], [9.655, 5.532, 21.583], [5.934, 5.628, 19.512], [9.759, 0.309, 19.383], [9.667, 3.006, 21.78], [2.668, 1.533, 23.167], [0.874, 8.116, 18.187], [4.417, 5.489, 23.538], [9.876, 9.535, 17.868], [6.434, 4.913, 17.722], [6.236, 7.352, 18.362], [4.566, 7.647, 16.41], [8.057, 10.044, 14.152], [7.867, 8.094, 13.664], [10.586, 4.711, 15.193], [9.576, 6.374, 15.9], [0.95, 2.916, 17.005], [0.851, 9.179, 12.349], [6.83, 5.232, 12.675], [9.626, 4.032, 17.814], [9.769, 7.453, 14.09], [6.357, 2.241, 18.872], [7.646, 7.554, 11.774], [4.408, 8.928, 14.553], [2.302, 4.586, 17.429], [6.374, 3.985, 14.332], [3.073, 1.465, 14.552], [2.747, 7.389, 14.391], [6.161, 7.56, 14.426], [8.189, 10.168, 16.609], [6.625, 2.598, 16.226], [2.268, 10.114, 14.558], [3.144, 5.9, 15.871]]}, "notes_on_the_results": {"known_limit": "Where our DFT code holds a lanthanide's 4f shell in the core, it uses pslibrary's PAW files with an added f projector. That projector was set by agreement with VASP, so a repeat in VASP isn't wholly independent. "}, "run_times": ["melt and quench of 2 cells with the learned potential PET-MAD, 64 runs (166 atoms): 2,493 to 5,575 s each on 4 vCPUs (AMD EPYC, Intel Xeon).", "r²SCAN relaxation in our DFT code, 127 runs (166 atoms): 112 to 939 s each on 16 vCPUs (AMD EPYC, Intel Xeon).", "HSE06 single point in our DFT code, 4 runs (166 atoms): 434 to 899 s each on 16 vCPUs (AMD EPYC, Intel Xeon)."]}